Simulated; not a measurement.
{"formula": "Zr2In9", "space_group": "P-3m1", "property": "electric field gradients and quadrupole couplings", "method": {"name": "r²SCAN", "program": "dft", "known_error": "In our tests on 74 crystals, 83 quadrupole couplings of various elements lay typically 10% from the measured ones, and within 25% four times in five, though small ones can be far off."}, "notes": ["The gradients are for atoms at rest. Vzz is the tensor's principal value of largest size. A coupling is the size of eQVzz/h, for the isotope's tabulated quadrupole moment Q (Stone, IAEA, INDC(NDS)-0833, 2021). A site's number counts its element's sites in the structure's order.", "Spin–orbit coupling is left out, which can move the gradients at and beside In. In our tests it moved some heavy elements' by next to nothing, and Bi's in Bi₂Se₃ by over half."], "caution": "Some of these results are doubtful; see the notes after them.", "values": {"sites": {"Zr": {"Vzz_1e21_V_per_m2": 0.31, "asymmetry": 0.0, "isotope": "91Zr", "quadrupole_coupling_size_MHz": 1.33, "highest_NQR_line_MHz": 0.4}, "In1": {"Vzz_1e21_V_per_m2": -14.4, "asymmetry": 0.16, "Vzz_axis": "towards a neighbouring Zr", "isotope": "115In", "quadrupole_coupling_size_MHz": 268, "highest_NQR_line_MHz": 44.6}, "In2": {"Vzz_1e21_V_per_m2": -10.9, "asymmetry": 0.47, "Vzz_axis": "at right angles to c (towards a neighbouring Zr)", "isotope": "115In", "quadrupole_coupling_size_MHz": 204, "highest_NQR_line_MHz": 33.3}}}, "structure": {"cell": {"a": 6.251, "c": 7.83}, "sites": [["Zr", "2d", "1/3", "2/3", 0.3223], ["In", "3e", 0.5, 0, 0], ["In", "6i", 0.1641, 0.8359, 0.6712]], "relaxed_in": "r²SCAN", "starting_structure": "a guess, made by putting other elements into another crystal's structure, and relaxing or resizing it with learned potentials"}, "ground_state": {"method": "r²SCAN", "program": "dft", "energy_above_hull_meV_per_atom": 24, "magnetic_order": "none"}, "notes_on_the_results": {"notes": ["By Löwdin's projections, In1's p orbital along the axis of Vzz holds 0.78 electrons, and the two across it 0.61 each on average; In2's p orbital along the axis of Vzz holds 0.77 electrons, and the two across it 0.62 each on average. These counts move charge from anions to cations, so they compare only between sites with like neighbours, and to about 0.03 electron. In our tests an imbalance of under 0.2 electron followed the gradient poorly.", "At Zr, a coarser mesh of k-points may change the gradient by up to a quarter, or by 0.04 × 10²¹ V/m² where it is small."]}, "run_times": {"this_property": ["r²SCAN single point with electric field gradients (11 atoms, 800 k-points): 10 s on 16 vCPUs (AMD EPYC).", "r²SCAN single point with electric field gradients (11 atoms, 448 k-points): 19 s on 4 vCPUs (AMD EPYC).", "r²SCAN single point (11 atoms, 448 k-points): 26 s on 4 vCPUs (AMD EPYC).", "Together these used 5.7 vCPU-minutes."]}}